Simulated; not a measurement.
{"formula": "PrCuAl", "space_group": "P-62m", "property": "orbital make-up of the electronic states", "method": {"name": "r²SCAN, with Löwdin's projections of the states", "program": "our DFT code", "known_error": "In our tests on 61 crystals, our DFT code and VASP agreed within 0.05 eV on a centre and 1 point on a share nine times in ten, but another choice of orbitals often changes a share by 10 to 60% of itself, and typically moves a centre by 0.1 eV, or by 0.3 for an early metal's d and 0.7 for a metal's p."}, "notes": ["Our DFT code projects the states on free atoms' orbitals, made orthogonal by Löwdin's method, and our own script averages over energy, so counts and shares are approximate.", "A shell's centre is the mean energy of the middle 80% of its filled states, over all its element's atoms, and its marks are the means around their 10% and 90% points. Its count includes its share of the bonds, so a formally empty shell has one too.", "Energies are from the Fermi level, and states are counted down to −12 eV, or −17 for Pr 5d and Al 3p. A shell may have gaps between its marks, so its centre is a mean and needn't be a level. Weight in a distant band can pull a mark far out, and the centre too.", "Densities of states are of both spins, and are converged to about 5%, except beside narrow peaks and in dips. Those at the Fermi level are averaged over about 0.1 eV, so beside a steep edge they take in its tail.", "The rest of the states lies in shells that aren't named, such as most elements' outer s, or in no orbital, as between the atoms. Most metals' empty p shells aren't projected on, so their neighbours' counts and shares take in part of that weight.", "The d shell of Pr is wide enough to take in part of the neighbours' states, so its weight in the filled states and at the Fermi level can be too high.", "The remaining notes are on the crystal's structure and ground state.", "Pr is calculated as trivalent, with its 4f electrons held in the core, so their moment and levels are left out. Its PAW file is pslibrary's, regenerated with an added f projector that was set by agreement with VASP."], "caution": "The crystal's structure or ground state is in some doubt; see the notes after the results.", "structure": {"cell": {"a": 7.268, "c": 4.102}, "sites": [["Pr", "3f", 0.4191, 0, 0], ["Cu", "1a", 0, 0, 0], ["Cu", "2d", "1/3", "2/3", 0.5], ["Al", "3g", 0.7757, 0, 0.5]], "relaxed_in": "r²SCAN", "starting_structure": "a calculated one from the Materials Project"}, "values": {"filled_shells": {"Pr 5d": {"electrons_per_atom": 2.4, "centre_eV": -2.09, "lower_mark_eV": -4.7, "upper_mark_eV": -0.3}, "Cu 3d": {"electrons_per_atom": 9.7, "centre_eV": -3.39, "lower_mark_eV": -3.8, "upper_mark_eV": -2.9}, "Al 3p": {"electrons_per_atom": 2.4, "centre_eV": -2.29, "lower_mark_eV": -5.5, "upper_mark_eV": -0.4}}, "states_at_the_fermi_level_per_eV_per_atom": 0.63, "mean_states_per_eV_per_atom_in_ranges_from_the_fermi_level": {"−1.5 to 0 eV": 0.61, "−0.3 to 0 eV": 0.52, "0 to 0.3 eV": 0.7, "0 to 1.5 eV": 0.55}, "shares_at_the_fermi_level_percent": {"Pr 5d": 55, "Al 3p": 25, "Cu 3d": 5, "the rest": 15}, "states_at_the_fermi_level_per_eV_per_atom_of_its_element": {"Pr 5d": 1.03, "Cu 3d": 0.098, "Al 3p": 0.47}}, "ground_state": {"method": "r²SCAN", "program": "our DFT code", "energy_above_hull_meV_per_atom": 0, "magnetic_order_without_4f_moments": "none"}, "notes_on_the_results": {"notes": ["Within 1.5 eV of the Fermi level the density of states, per eV and atom and averaged over about 0.1 eV, is highest (0.70) at +0.15 eV. It stays above half of that from −1.73 to +0.58 eV, which reaches beyond those 1.5 eV. Within 1.5 eV of the Fermi level it is lowest (0.34) at +0.65 eV.", "The remaining notes are on the crystal's structure and ground state.", "Learned potentials relaxed some other structures of this formula and put them higher, and DFT didn't calculate them, so one may still be lower."]}, "run_times": {"this_property": ["Our DFT code, r²SCAN single point with density of states (9 atoms, 324 k-points, 1,936-point k-mesh for the density of states): 28 s on 16 vCPUs (AMD EPYC)."]}}